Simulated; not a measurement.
{"formula": "Cd3SeS2", "space_group": "Fdd2", "property": "point defect", "of": {"defect": "Cd vacancy", "site": ["Cd", "16b", 0.007, 0.0815, 0.5045]}, "method": {"name": "HSE06 supercell at one k-point, with the atoms held where r²SCAN+rVV10 left them after a search in PBEsol, and corrected for its size", "program": "VASP 6.6.1, with our DFT code for the band gap and the permittivities, and pydefect 0.10.1 for the correction", "known_error": "This sort of defect wasn't checked systematically, but donors' levels deeper than 0.1 eV were 0.3 eV from measured ones on average, and anion vacancies' 0.5 eV; it binds localised holes less deeply than our study in r²SCAN, by up to 2 eV in the widest gaps."}, "notes": ["At a charge of 0 or above, the vacancy's holes can bond the anions around it in many ways. So further starting structures brought those anions together, or moved one towards the empty site. The most promising new structures, if any, were also relaxed in r²SCAN+rVV10, and count where it finds them clearly lower. A still lower one isn't ruled out.", "The remaining notes are on the crystal's structure and ground state.", "The gap in r²SCAN+rVV10 is typically 20 to 30% too narrow, by our tests."], "caution": "Some of these results are doubtful; see the notes after them.", "values": {"host_band_gap_eV": 1.89, "stable_charges": [2, 0, -2], "further_charges_may_be_stable": true, "transition_levels": [{"charges": "+2/0", "above_valence_band_eV": 0.65, "below_conduction_band_eV": 1.25}, {"charges": "0/-2", "above_valence_band_eV": 0.99, "below_conduction_band_eV": 0.91}]}, "structure": {"cell": {"a": 8.391, "b": 25.18, "c": 11.857}, "sites": [["Cd", "16b", 0.0003, 0.2462, 0], ["Cd", "16b", 0.007, 0.0815, 0.5045], ["Cd", "16b", 0.0073, 0.4174, 0.5066], ["Se", "16b", 0.0007, 0.3317, 0.1283], ["S", "8a", 0, 0, 0.1292], ["S", "8a", 0, 0, 0.6293], ["S", "16b", 0.0004, 0.1656, 0.1284]], "relaxed_in": "r²SCAN+rVV10", "starting_structure": "a calculated one from the Alexandria database"}, "ground_state": {"method": "r²SCAN+rVV10", "program": "our DFT code", "energy_above_hull_meV_per_atom": 5, "magnetic_order": "none"}, "notes_on_the_results": {"notes": ["Charges from +4 to −2 were calculated, in a supercell of 72 atoms whose images lie 11.9 Å apart. There, at one mean-value k-point, away from Γ, VASP relaxed 44 defect structures with PBEsol, and then, with r²SCAN+rVV10, the best at each charge that the defect held. A relaxation stops, often at its first step in the second functional, once it is predicted to gain under 4 meV more in the first or 8 meV in the second, and that gain is counted. One that runs out of steps may have up to 50 meV left. The size correction (after Kumagai and Oba) uses a static permittivity of 9.3. Of three sites it is on the one that is lowest at a charge of −2, by 0.06 and 0.07 eV in PBEsol. Its other charges were started only there, and on another site its levels may differ.", "VASP then ran HSE06 on seven of the defect's structures and on the perfect cell, with the atoms held. Those are the states that were stable in r²SCAN or might become so, and the hybrid hasn't tested any other charge. The valence-band top is the perfect cell's highest level, moved by r²SCAN's step from its k-point to the true top, and the gap of 1.9 eV is HSE06's by our DFT code.", "As the Fermi level rises through the gap, the defect's charge goes from +2 to 0, then −2. (+2/0) lies 0.65 eV above the valence-band top and 1.25 eV below the conduction-band bottom. It takes more than one electron at once, and there the charge +1 lies at most 0.65 eV higher (which is what a free hole adds to the charge of 0), so the size of any negative U isn't known. (0/−2) lies 0.99 eV above the valence-band top and 0.91 eV below the conduction-band bottom. It takes more than one electron at once (negative U), and there the charge −1 lies 0.15 eV higher.", "Counting from the valence-band top, the study from r²SCAN+rVV10's energies, in the same gap, has (+2/0) at 0.52 eV; (0/−1) unsettled at 0.58 eV; (−1/−2) at 1.09 eV. That study's energy at a charge of −1 isn't plain r²SCAN's, whose self-interaction tends to spread a carrier. The trapped hole's energy is taken from its orbital, as calculated in the same structure without that carrier.", "At a charge of −2, its 2 nearest S (at first 2.53 Å away) move about 0.2 Å inwards, and its 2 nearest Se (at first 2.63 Å away) move about 0.3 Å inwards. At a charge of 0, one Se atom nearby moves 1.0 Å towards the site, and then has 1 Se at 2.41 Å and 2 Cd at 2.70 Å, while one other Se atom moves 0.9 Å towards the site. At a charge of +2, one Se atom nearby moves 3.2 Å, into the empty site, and then has 2 S at 2.45 to 2.49 Å and 1 Se at 2.57 Å.", "With self-interaction taken out, the study in r²SCAN traps a hole 1.09 eV from the valence-band top, at a charge of −1. Methods can differ by half an eV or more on such a carrier, even on one structure.", "At a charge of +2 it has in effect become Se on Cd's site beside a vacancy of Se. No barrier to that change was calculated, so a plain vacancy may persist, with other levels. Only the nearest neighbours are listed, so longer bonds may be left out."]}, "run_times": {"this_property": ["Our DFT code, r²SCAN single point (24 atoms, 25 k-points): 76 s on 4 vCPUs (AMD EPYC).", "Our DFT code, r²SCAN single point (24 atoms, 75 k-points): 25 s on 16 vCPUs (AMD EPYC).", "Our DFT code, r²SCAN single point with band energies (24 atoms, 25 k-points, bands at 33 k-points): 31 s on 16 vCPUs (AMD EPYC).", "Our DFT code, r²SCAN single point with band energies (24 atoms, 25 k-points, bands at 4 k-points): 43 s on 4 vCPUs (AMD EPYC).", "Our DFT code, HSE06 single point (24 atoms, 32 k-points): 5.1 min on 32 vCPUs (AMD EPYC).", "Our DFT code, r²SCAN single point with band energies (24 atoms, 32 k-points, bands at 4 k-points): 32 s on 4 vCPUs (AMD EPYC).", "Our DFT code, r²SCAN DFPT Γ-point phonons, permittivity and Born charges with their ground state (24 atoms, 48 k-points, 160-point k-mesh for the density and further k-points of its own for the field's response): 8.0 min on 16 vCPUs (AMD EPYC).", "pydefect, finite-size charge corrections, 53 runs: 2 to 3 s each on 4 vCPUs (AMD EPYC), summing to 2.0 min.", "Its runs, timed or not, include those on the perfect crystal, and the semilocal search for the defect's structures."]}}